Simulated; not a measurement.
{"formula": "Rb5Re2N6", "space_group": "C2/c", "property": "magnetic ground state among collinear orders", "method": {"name": "r²SCAN", "program": "dft", "known_error": "On insulators without a U in our tests, it told rightly whether a magnet has a net moment or is an antiferromagnet in 124 of 135, missed measured ordered moments by 0.4 μB on average, and gave an order to 9 of 22 that really have none. Its competing phases and elements may have used any of our builds. Put on one zero, their energies agreed within 0.13 meV per atom in nine of ten, but about one magnetic run in fifty ended in another state."}, "notes": ["The moments are spins alone, and a site's is that within a sphere whose radius is about 0.4 of its atom's shortest bond.", "A label such as N1 counts that element's sites, in the structure's order.", "The values leave out spin–orbit coupling."], "caution": "Some of these results are doubtful; see the notes after them.", "structure": {"cell": {"a": 11.382, "b": 6.968, "c": 15.613, "beta": 99.72}, "sites": [["Rb", "4e", 0, 0.075, 0.25], ["Rb", "8f", 0.0631, 0.2396, 0.9927], ["Rb", "8f", 0.1547, 0.479, 0.7067], ["Re", "8f", 0.2259, 0.3486, 0.4232], ["N", "8f", 0.0811, 0.4114, 0.3711], ["N", "8f", 0.1646, 0.077, 0.638], ["N", "8f", 0.2402, 0.0775, 0.4549]], "relaxed_in": "r²SCAN", "starting_structure": "a calculated one from the Alexandria database"}, "values": {"magnetic_order": "antiferromagnetic", "kind_of_order_is_decided_in_this_method": true, "net_moment_μB_per_formula_unit": 0.0, "site_moments_μB": {"Re": [0.14, -0.14], "N1": [0.02, -0.02], "N2": [0.02, -0.02], "N3": [0.05, -0.05]}, "list_of_orders": [{"order": "the ground state's order (spins opposed in all of the Re–Re pairs at 6.07 Å, half at 6.39 Å and half at 6.54 Å)", "energy_meV_per_magnetic_atom": -1.1}, {"order": "parallel spins", "energy_meV_per_magnetic_atom": 0}, {"order": "spins opposed in none of the Re–Re pairs at 6.07 Å, all at 6.39 Å and none at 6.54 Å", "energy_meV_per_magnetic_atom": 0.0}, {"order": "spins opposed in none of the Re–Re pairs at 6.07 Å, none at 6.39 Å and all at 6.54 Å", "energy_meV_per_magnetic_atom": 0.0}]}, "ground_state": {"method": "r²SCAN", "program": "dft", "energy_above_hull_meV_per_atom": 37}, "notes_on_the_results": {"notes": ["By their coarse meshes of k-points, the list's energies can be several meV off.", "Spins are parallel out to 2.74 Å, and opposed in all of the Re–Re pairs at 6.07 Å and in half at 6.39 Å. Each spin is spread over several atoms or lies between them. The spin density's absolute value adds up to 1.29 μB per formula unit, and the moments within atomic spheres, without their signs, to 0.46. The state that counts as parallel spins has a net moment of 1.00 μB per formula unit, though part of that state's own spin density is opposed, so that its absolute value adds up to 1.30.", "This is the lowest state found from 22 collinear starts. The list's distances and energies, per Re, are from rougher runs with fewer k-points, on the structure relaxed from parallel spins. With the full k-points, and relaxed only where that promised a gain, this state lies 1.1 meV per Re below parallel spins. Relaxing this order promised next to no gain, so its structure is the one to which the parallel start relaxed. Most of the moment lies outside the spheres of the atoms that count as magnetic, so these energies aren't couplings between those atoms' spins. The list leaves out the starts that lost their opposed spins, or that were compared only on other k-points, and some higher states.", "Where a spin is spread over several atoms, as here, the gap in r²SCAN was typically about half of HSE06's in our tests."]}}